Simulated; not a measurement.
{"formula": "Eu3As2S8", "space_group": "R-3c", "property": "electric field gradients and quadrupole couplings", "method": {"name": "r²SCAN+rVV10", "program": "dft", "known_error": "In our tests on 74 crystals, none a known magnet or with a U, 83 quadrupole couplings lay typically 10% from the measured ones, but small ones can be far off, and in four salts with nearly degenerate d orbitals Fe's Mössbauer splittings were mostly 1.6 to 3 times too large."}, "notes": ["The gradients are for atoms at rest. Vzz is the tensor's principal value of largest size. A coupling is the size of eQVzz/h, for the isotope's tabulated quadrupole moment Q (Stone, IAEA, INDC(NDS)-0833, 2021). A site's number counts its element's sites in the structure's order.", "Spin–orbit coupling is left out, which can move the gradients at and beside Eu. In our tests it moved some heavy elements' by next to nothing, and Bi's in Bi₂Se₃ by over half.", "We haven't compared a gradient at Eu with measurement, so the known error doesn't cover it.", "The gradients are those of the magnetic state, whose order, uneven filling of the orbitals or slight distortion can give a site a gradient or an asymmetry that the structure's symmetry forbids. Where it makes a site's atoms differ, the largest is given. An NQR line leaves out the hyperfine field of that order, which would split it.", "The remaining notes are on the crystal's structure and ground state.", "r²SCAN can make the volume of a compound of divalent Eu 5% too small.", "r²SCAN puts europium's filled 4f states too high, so the real gap may be much wider than r²SCAN's.", "r²SCAN+rVV10 can choose the wrong magnetic order, or give one to a crystal that really has none."], "caution": "The crystal's structure or ground state is in some doubt; see the notes after the results.", "values": {"sites": {"Eu": {"Vzz_1e21_V_per_m2": -12.2, "asymmetry": 0.38, "isotope": "151Eu", "quadrupole_coupling_size_MHz": 267, "highest_NQR_line_MHz": 78.1}, "As": {"Vzz_1e21_V_per_m2": 2.09, "asymmetry": 0.0, "Vzz_axis": "along c (towards a neighbouring S)", "isotope": "75As", "quadrupole_coupling_size_MHz": 15.7, "highest_NQR_line_MHz": 7.87}, "S1": {"Vzz_1e21_V_per_m2": 18.7, "asymmetry": 0.0, "isotope": "33S", "quadrupole_coupling_size_MHz": 31.4, "highest_NQR_line_MHz": 15.7}, "S2": {"Vzz_1e21_V_per_m2": 20.6, "asymmetry": 0.12, "isotope": "33S", "quadrupole_coupling_size_MHz": 34.5, "highest_NQR_line_MHz": 17.3}}}, "structure": {"cell": {"a": 9.078, "c": 27.301}, "sites": [["Eu", "18e", 0.3216, 0, 0.25], ["As", "12c", 0, 0, 0.1599], ["S", "12c", 0, 0, 0.0788], ["S", "36f", 0.0369, 0.2435, 0.6858]], "relaxed_in": "r²SCAN+rVV10", "starting_structure": "a measured one from the Crystallography Open Database"}, "ground_state": {"method": "r²SCAN+rVV10", "program": "dft", "energy_above_hull_meV_per_atom": 39, "magnetic_order": "antiferromagnetic", "kind_of_order_is_decided_in_this_method": false}, "notes_on_the_results": {"notes": ["By Löwdin's projections, As's p orbital along the axis of Vzz holds 0.91 electrons, and the two across it 0.90 each on average. These counts move charge from anions to cations, so they compare only between sites with like neighbours, and to about 0.03 electron. In our tests an imbalance of under 0.2 electron followed the gradient poorly.", "The remaining notes are on the crystal's structure and ground state.", "Its volume ends 5% smaller than in the measured structure from which it began, which is beyond the usual error.", "The magnetic order is undecided, since the lowest states are too close to rank with confidence.", "The gap depends on the order: in r²SCAN+rVV10 and on the same k-points, another state, with a net moment of 7.0 μB per formula unit, has a gap that is 0.07 eV narrower."]}, "run_times": {"this_property": ["r²SCAN+rVV10 single point with electric field gradients (26 atoms, 4×4×4 k-mesh, spin-polarised): 98 s on 16 vCPUs (AMD EPYC).", "r²SCAN+rVV10 single point (26 atoms, 4×4×4 k-mesh, spin-polarised): 2.0 min on 16 vCPUs (AMD EPYC).", "Together these used 59 vCPU-minutes."]}}